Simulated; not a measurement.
{"material": "amorphous SiO₂/largely crystalline HfO₂ with an oxide layer of 50% Ba and 50% P", "family": "dipole layers between amorphous silica and largely crystalline hafnia", "design": {"dopant": "P", "codopant": "Ba", "share": 50}, "added_cations_1e14_per_cm2": {"Ba": 3.63, "P": 3.63}, "method": "Learned potentials made this structure. NEP89 quenched the two films, and PET-MAD relaxed them, and then, with every mass set to 25 u, melted the middle of the stack at 5000 K, held it at 3200 K for 4.5 ps, cooled it to 1400 K in 9 ps and then to 100 K, and relaxed it. r²SCAN at 500 eV (PAW, Γ point, dipole correction) then relaxed it for up to 12 steps, towards 0.12 eV/Å. Atoms tagged 0 stayed where the potentials put them, and those tagged 2 moved as one body. The undoped stacks' and crystalline oxides' values were calculated beforehand in the DFT code, with the same PAW files. A threshold shift is the vacuum step of a blank, which is the same stack with a layer of HfO₂, less this stack's. In trials with P alone, no chain of bonds joined the silica to the hafnia in 3 of 16 cells. The shift of such a cell is that of two separate faces with the oxide between them, and not of a bonded gate stack.", "check_against_measurements": "This method missed its check: for six elements, differences between mean shifts were 0.32 V off, where 0.25 was allowed and predicting no change gives 0.44. That supports a large change's direction, and not its size. The other quantities are unchecked. No measured shift was compared for Ba. No measured shift was compared for P.", "limits": "There is no silicon channel, gate metal or fixed charge, and the layer was put at the interface by hand. The potentials have no explicit long-range electrostatics. PET-MAD's energies favour large dipoles more than r²SCAN's do, so it probably exaggerates differences between layers. The slab's free faces can set its gap. The melt's height is fixed by an assumed volume for each oxide, which the added thickness mostly repeats.", "note": "This is one small glass. Its step scatters from glass to glass by 0.6 to 1.2 V, depending on the layer, so only the mean of many is a prediction. A state's shares are as the DFT code divides it among the atoms, and another division would give other shares.", "zero_of_the_shifts": "The blank only adds HfO₂ to HfO₂, which should shift nothing, yet its vacuum step lies 0.26 ± 0.05 V from that of the stack with no layer, for an unknown cause. So the zero of these shifts is unsure by about that much, and those from the blank were mostly more negative than the measured ones.", "threshold_shift_of_all_cells_V": {"mean": -0.84, "standard_error": 0.082, "cells": 128, "mean_from_the_stack_with_no_layer": -0.575}, "r2SCAN": {"vacuum_step_hafnia_less_silica_eV": -2.123, "slab_gap_eV": 2.853, "highest_filled_state_shares": {"O": 0.94, "Si": 0.03, "Hf": 0.0, "Ba": 0.02, "P": 0.0}, "lowest_empty_state_shares": {"O": 0.42, "Si": 0.0, "Hf": 0.58, "Ba": 0.0, "P": 0.0}, "threshold_shift_V": 0.534, "largest_force_left_eV_per_angstrom": 0.095, "dopants": {"Ba": {"effective_coordination_number": 5.78, "oxygen_bond_angstrom": 2.719, "share_of_its_oxygens_on_Si": 0.45, "share_of_its_oxygens_on_Hf": 0.3}, "P": {"effective_coordination_number": 3.92, "oxygen_bond_angstrom": 1.537, "share_of_its_oxygens_on_Si": 0.0, "share_of_its_oxygens_on_Hf": 0.69}}, "Si_O_Si_bridges": 46, "oxygens_on_one_Si": 4, "O_O_bonds": 0}, "structure_from_the_learned_potentials": {"cell_angstrom": [10.5, 10.5, 30.0], "elements": "O Si O O Si O O O O O O O Si Si O O Si Si O O Si O O O O O O Si Si O Si Si O Si Si Si O Si O O O Si Si O O O O O Si Si O O Si Si O O O O O O Si O O O O Si O O O O Si O O O O Hf O O Hf O O O O O O O Hf O O O O O O Hf O O O O Hf O O O Hf Hf O O Hf Hf O O O O O O O O Hf O Hf O Hf Hf O Hf O Hf O Hf O Hf Hf O Hf O O Hf O Hf Hf O O Hf O Hf O Ba P O Ba P P Ba O O O O O O P O O O O O O Ba", "tags": "1110101000100111000001001001111110110001010111110001001000010100101100101222221122111122212121221122121111222111111212221222212121112121222112111111111111111111111111", "positions_angstrom": [[2.009, 5.421, 9.964], [1.887, 8.102, 11.954], [9.799, 2.083, 11.597], [10.174, 3.996, 5.223], [5.736, 1.647, 11.708], [6.128, 1.006, 5.7], [2.331, 3.102, 10.174], [4.032, 7.667, 8.324], [0.287, 7.834, 7.538], [8.171, 8.088, 7.888], [5.546, 1.603, 10.105], [9.475, 1.37, 5.614], [5.433, 10.312, 6.595], [3.224, 4.39, 9.55], [9.793, 8.436, 9.859], [8.724, 10.104, 11.569], [9.619, 8.668, 8.288], [2.504, 10.096, 6.856], [2.319, 4.42, 5.601], [2.261, 8.677, 6.054], [0.765, 8.012, 5.994], [6.854, 7.056, 9.923], [1.303, 0.606, 6.483], [10.314, 9.224, 5.383], [8.333, 7.606, 11.988], [5.412, 8.695, 6.277], [7.575, 3.194, 5.524], [0.968, 5.516, 13.403], [4.592, 9.343, 11.877], [1.682, 4.866, 14.677], [6.818, 7.106, 11.532], [8.609, 1.177, 11.158], [10.221, 4.148, 9.82], [4.936, 7.294, 7.02], [5.015, 4.682, 12.075], [1.128, 4.174, 10.615], [6.409, 2.52, 7.827], [6.594, 1.3, 8.888], [6.242, 6.45, 7.467], [4.991, 0.35, 12.381], [8.523, 5.543, 8.446], [9.438, 8.697, 11.404], [10.264, 0.127, 6.267], [8.043, 1.194, 9.598], [0.959, 4.29, 12.224], [3.143, 8.985, 12.558], [6.446, 5.591, 12.059], [5.74, 8.198, 12.101], [9.132, 2.937, 5.931], [0.816, 5.0, 5.855], [6.099, 10.469, 8.078], [2.198, 8.043, 10.356], [6.217, 2.586, 6.202], [9.75, 4.507, 8.32], [1.877, 6.726, 12.77], [9.269, 3.171, 7.535], [0.504, 5.069, 7.453], [4.152, 6.164, 6.143], [0.719, 6.55, 5.29], [4.39, 9.405, 10.271], [3.755, 4.588, 6.374], [4.518, 4.724, 10.483], [2.544, 9.824, 8.448], [3.454, 4.271, 7.938], [0.365, 8.681, 12.186], [7.463, 6.754, 8.46], [5.209, 3.036, 12.345], [7.307, 1.651, 12.089], [3.888, 0.28, 6.454], [4.923, 3.544, 5.875], [3.278, 8.693, 9.338], [9.679, 10.195, 7.73], [1.307, 9.894, 18.892], [2.788, 2.467, 22.757], [0.063, 2.459, 22.952], [4.193, 7.709, 23.248], [2.821, 0.71, 24.708], [8.072, 0.711, 24.709], [10.456, 4.133, 19.582], [9.711, 10.17, 15.172], [0.056, 5.956, 22.956], [8.066, 4.21, 24.723], [0.76, 5.953, 19.138], [5.629, 2.231, 18.2], [1.279, 0.713, 20.956], [3.811, 9.258, 18.964], [9.439, 4.206, 23.248], [2.816, 4.208, 24.718], [0.382, 0.704, 24.767], [1.049, 2.497, 19.137], [2.78, 5.953, 22.76], [6.602, 0.849, 20.464], [8.03, 5.954, 22.762], [7.706, 5.859, 20.689], [8.039, 2.47, 22.762], [0.063, 9.454, 22.949], [6.438, 9.183, 19.269], [3.812, 7.802, 21.132], [1.53, 2.458, 24.34], [8.069, 7.707, 24.713], [1.342, 8.088, 17.15], [5.628, 7.714, 24.777], [5.14, 7.542, 19.403], [10.27, 0.819, 19.385], [9.031, 2.513, 19.296], [9.282, 4.315, 21.185], [4.192, 4.21, 23.247], [6.781, 2.462, 24.344], [5.309, 9.458, 22.956], [3.843, 3.363, 16.67], [9.078, 0.656, 21.14], [8.761, 5.092, 18.778], [9.061, 7.584, 21.006], [1.667, 4.246, 20.921], [6.478, 7.426, 20.992], [0.378, 7.707, 24.772], [5.302, 0.315, 18.998], [5.632, 0.71, 24.77], [9.444, 7.705, 23.245], [5.625, 4.21, 24.776], [7.894, 9.281, 20.643], [4.198, 0.712, 23.244], [2.817, 7.707, 24.715], [6.776, 5.959, 24.348], [5.314, 2.462, 22.955], [7.656, 2.484, 20.717], [5.306, 5.962, 22.961], [2.548, 9.567, 20.629], [2.787, 9.457, 22.759], [2.344, 6.19, 20.546], [0.164, 7.978, 18.774], [9.942, 5.878, 13.667], [1.529, 9.454, 24.34], [1.298, 7.944, 20.537], [8.039, 9.457, 22.76], [2.438, 2.343, 20.614], [0.375, 4.206, 24.774], [9.449, 0.706, 23.242], [6.779, 9.459, 24.342], [3.902, 0.739, 20.884], [9.292, 9.486, 19.194], [1.525, 5.954, 24.344], [6.627, 4.178, 20.804], [2.456, 9.728, 17.178], [6.837, 6.344, 18.745], [8.889, 3.488, 13.561], [10.474, 0.782, 15.834], [5.259, 7.702, 17.281], [2.569, 2.587, 14.254], [8.034, 6.049, 17.769], [4.146, 2.594, 17.928], [8.773, 7.837, 14.946], [1.546, 0.41, 15.852], [3.721, 6.108, 19.191], [8.98, 7.279, 17.683], [10.455, 2.11, 15.07], [5.74, 10.211, 17.026], [4.144, 5.106, 13.308], [5.372, 8.909, 16.302], [7.692, 5.541, 16.418], [3.656, 3.238, 19.248], [6.244, 8.549, 15.139], [10.084, 0.934, 17.312], [3.861, 9.078, 15.853], [3.481, 1.141, 17.934], [3.704, 6.004, 15.724]]}, "structure_after_r2SCAN": {"cell_angstrom": [10.5, 10.5, 30.0], "elements": "O Si O O Si O O O O O O O Si Si O O Si Si O O Si O O O O O O Si Si O Si Si O Si Si Si O Si O O O Si Si O O O O O Si Si O O Si Si O O O O O O Si O O O O Si O O O O Si O O O O Hf O O Hf O O O O O O O Hf O O O O O O Hf O O O O Hf O O O Hf Hf O O Hf Hf O O O O O O O O Hf O Hf O Hf Hf O Hf O Hf O Hf O Hf Hf O Hf O O Hf O Hf Hf O O Hf O Hf O Ba P O Ba P P Ba O O O O O O P O O O O O O Ba", "tags": "1110101000100111000001001001111110110001010111110001001000010100101100101222221122111122212121221122121111222111111212221222212121112121222112111111111111111111111111", "positions_angstrom": [[2.053, 5.394, 9.971], [1.903, 8.091, 11.935], [9.847, 2.094, 11.547], [10.174, 3.996, 5.223], [5.795, 1.62, 11.703], [6.128, 1.006, 5.7], [2.363, 3.064, 10.134], [4.032, 7.667, 8.324], [0.287, 7.834, 7.538], [8.171, 8.088, 7.888], [5.559, 1.59, 10.11], [9.475, 1.37, 5.614], [5.433, 10.312, 6.595], [3.255, 4.362, 9.539], [9.824, 8.401, 9.844], [8.774, 10.113, 11.51], [9.619, 8.668, 8.288], [2.504, 10.096, 6.856], [2.319, 4.42, 5.601], [2.261, 8.677, 6.054], [0.765, 8.012, 5.994], [6.851, 7.052, 9.917], [1.303, 0.606, 6.483], [10.314, 9.224, 5.383], [8.329, 7.625, 11.958], [5.412, 8.695, 6.277], [7.575, 3.194, 5.524], [1.044, 5.476, 13.341], [4.589, 9.339, 11.857], [1.714, 4.876, 14.659], [6.819, 7.105, 11.524], [8.655, 1.188, 11.121], [10.244, 4.16, 9.817], [4.936, 7.294, 7.02], [5.07, 4.658, 12.016], [1.163, 4.133, 10.586], [6.409, 2.52, 7.827], [6.594, 1.3, 8.888], [6.242, 6.45, 7.467], [5.041, 0.33, 12.38], [8.523, 5.543, 8.446], [9.452, 8.692, 11.368], [10.264, 0.127, 6.267], [8.052, 1.207, 9.576], [1.092, 4.228, 12.203], [3.132, 9.012, 12.534], [6.475, 5.582, 12.043], [5.692, 8.154, 12.059], [9.132, 2.937, 5.931], [0.816, 5.0, 5.855], [6.099, 10.469, 8.078], [2.212, 8.026, 10.343], [6.217, 2.586, 6.202], [9.75, 4.507, 8.32], [1.941, 6.721, 12.758], [9.269, 3.171, 7.535], [0.504, 5.069, 7.453], [4.152, 6.164, 6.143], [0.719, 6.55, 5.29], [4.386, 9.428, 10.258], [3.755, 4.588, 6.374], [4.579, 4.677, 10.433], [2.544, 9.824, 8.448], [3.454, 4.271, 7.938], [0.365, 8.632, 12.177], [7.463, 6.754, 8.46], [5.266, 3.018, 12.324], [7.362, 1.638, 12.074], [3.888, 0.28, 6.454], [4.923, 3.544, 5.875], [3.283, 8.696, 9.331], [9.679, 10.195, 7.73], [1.799, 9.806, 18.46], [3.326, 2.383, 22.281], [0.601, 2.375, 22.475], [4.731, 7.624, 22.771], [3.359, 0.626, 24.232], [8.61, 0.626, 24.232], [10.982, 4.039, 19.095], [10.096, 10.244, 14.68], [0.594, 5.871, 22.48], [8.604, 4.125, 24.246], [1.274, 5.869, 18.665], [6.104, 2.173, 17.682], [1.805, 0.621, 20.522], [4.304, 9.188, 18.489], [9.978, 4.122, 22.771], [3.355, 4.123, 24.241], [0.92, 0.62, 24.29], [1.568, 2.392, 18.677], [3.318, 5.869, 22.284], [7.127, 0.785, 19.968], [8.568, 5.869, 22.285], [8.234, 5.772, 20.223], [8.577, 2.385, 22.285], [0.601, 9.369, 22.472], [6.92, 9.122, 18.799], [4.343, 7.705, 20.651], [2.068, 2.374, 23.863], [8.607, 7.622, 24.236], [1.825, 8.024, 16.708], [6.166, 7.629, 24.301], [5.652, 7.474, 18.913], [10.772, 0.728, 18.953], [9.553, 2.434, 18.834], [9.82, 4.232, 20.71], [4.731, 4.126, 22.77], [7.319, 2.377, 23.868], [5.847, 9.374, 22.479], [4.238, 3.342, 16.276], [9.585, 0.583, 20.682], [9.252, 4.973, 18.333], [9.601, 7.486, 20.52], [2.177, 4.161, 20.444], [7.016, 7.365, 20.514], [0.916, 7.623, 24.296], [5.789, 0.261, 18.524], [6.17, 0.626, 24.293], [9.982, 7.62, 22.768], [6.164, 4.125, 24.299], [8.376, 9.186, 20.173], [4.736, 0.627, 22.767], [3.355, 7.622, 24.238], [7.314, 5.874, 23.871], [5.852, 2.378, 22.478], [8.183, 2.41, 20.25], [5.844, 5.877, 22.484], [3.066, 9.479, 20.162], [3.325, 9.373, 22.282], [2.861, 6.101, 20.065], [0.652, 7.885, 18.35], [10.003, 5.822, 13.481], [2.067, 9.37, 23.863], [1.821, 7.848, 20.084], [8.577, 9.373, 22.283], [2.953, 2.252, 20.154], [0.913, 4.121, 24.297], [9.988, 0.622, 22.765], [7.317, 9.374, 23.865], [4.429, 0.641, 20.413], [9.782, 9.387, 18.758], [2.063, 5.869, 23.867], [7.151, 4.103, 20.368], [2.896, 9.714, 16.721], [7.325, 6.238, 18.284], [8.958, 3.467, 13.602], [10.874, 0.772, 15.438], [5.766, 7.641, 16.808], [2.818, 2.686, 13.908], [8.528, 5.922, 17.325], [4.618, 2.549, 17.486], [9.146, 7.903, 14.657], [1.94, 0.377, 15.422], [4.19, 6.064, 18.661], [9.468, 7.158, 17.268], [10.832, 2.173, 14.847], [6.17, 10.16, 16.566], [4.134, 5.06, 13.208], [5.812, 8.855, 15.837], [8.184, 5.401, 15.987], [4.198, 3.172, 18.845], [6.67, 8.562, 14.658], [10.499, 0.772, 16.927], [4.287, 9.002, 15.437], [3.935, 1.101, 17.516], [3.736, 6.046, 15.613]]}, "run_times": ["melt and quench of 2 cells with the learned potential PET-MAD, 64 runs (166 atoms): 2,567 to 7,205 s each on 4 vCPUs (AMD EPYC, Intel Xeon).", "r²SCAN relaxation, 128 runs (166 atoms): 124 to 1,775 s each on 16 vCPUs (AMD EPYC, Intel Xeon).", "HSE06 single point, 4 runs (166 atoms): 391 to 830 s each on 16 vCPUs (AMD EPYC)."]}